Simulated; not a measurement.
{"formula": "Nd3CuSnS7", "space_group": "P6_3", "property": "electronic permittivity and Born charges", "method": {"name": "HSE06 perturbation theory, with the ions held, on the structure from r²SCAN", "program": "our DFT code", "known_error": "In our tests of HSE06 on 19 crystals without moments, the electronic permittivity was typically 2% from the measured one, and at worst 35% too low, but no tested crystal had 4f in the core."}, "notes": ["The indices and the reflectance, at normal incidence, hold well below the gap and above the vibrations, and the polarisability is by Clausius and Mossotti's relation. A single permittivity is a mean over directions, and the single index and the reflectance follow from the mean electronic permittivity. The principal indices are listed lowest first, and the birefringence is their spread.", "Tensors have x along a and y in the plane of a and b, and a Born tensor is that of the atom at its site's listed position, with a row for each direction of the field. An element's sites are numbered in the structure's order.", "The structure's stability wasn't tested in HSE06.", "The values leave out spin–orbit coupling.", "The remaining notes are on the crystal's structure and ground state.", "Nd is calculated as trivalent, with its 4f electrons held in the core, so their moment and levels are left out. Its PAW file is pslibrary's, regenerated with an added f projector that was set by agreement with VASP.", "r²SCAN puts Cu's and Ag's filled d levels too high, so such a compound's gap is typically 0.6 to 1.1 eV too narrow, and can close.", "The ground state's values with spin–orbit coupling are our DFT code's without it, plus the changes that VASP finds in r²SCAN, since our DFT code can't add it with our PAW files that hold 4f electrons in the core."], "caution": "Some of these results are doubtful; see the notes after them.", "structure": {"cell": {"a": 10.079, "c": 6.232}, "sites": [["Nd", "6c", 0.144, 0.3589, 0], ["Cu", "2a", 0, 0, 0.0827], ["Sn", "2b", "1/3", "2/3", 0.4294], ["S", "2b", "1/3", "2/3", 0.8096], ["S", "6c", 0.0875, 0.568, 0.26], ["S", "6c", 0.1054, 0.2545, 0.5607]], "relaxed_in": "r²SCAN", "starting_structure": "a calculated one from the Materials Project"}, "values": {"electronic_permittivity": 6.59, "refractive_index": 2.57, "principal_refractive_indices": [2.538, 2.581, 2.581], "birefringence": 0.043, "reflectance_below_the_gap": 0.193, "electronic_polarisability_Å3_per_formula_unit": 42.6, "electronic_permittivity_tensor": [[6.66, 0, 0], [0, 6.66, 0], [0, 0, 6.44]], "born_charges_e": [{"site": "Nd", "mean": 4.14, "tensor": [[3.59, -0.14, 0.26], [-0.02, 5.07, 0.45], [0.14, -0.17, 3.77]]}, {"site": "Cu", "mean": 0.28, "tensor": [[0.28, -0.04, 0], [0.04, 0.28, 0], [0, 0, 0.27]]}, {"site": "Sn", "mean": 3.26, "tensor": [[3.13, 0.14, 0], [-0.14, 3.13, 0], [0, 0, 3.54]]}, {"site": "S1", "mean": -2.27, "tensor": [[-2.12, -0.05, 0], [0.05, -2.12, 0], [0, 0, -2.56]]}, {"site": "S2", "mean": -2.21, "tensor": [[-2.48, 0.2, 0.13], [0.26, -2.3, -0.15], [0.37, -0.07, -1.86]]}, {"site": "S3", "mean": -2.36, "tensor": [[-2.99, -0.07, 0.1], [-0.22, -1.75, -0.29], [0.07, -0.22, -2.32]]}]}, "ground_state": {"method": "r²SCAN", "program": "our DFT code", "energy_above_hull_meV_per_atom": 0, "magnetic_order_without_4f_moments": "none"}, "notes_on_the_results": {"notes": ["The field's k-mesh was a little too coarse. So HSE06's response is corrected by two thirds of the change that r²SCAN shows from that mesh to a converged one, since HSE06's electronic permittivity changed by about that share in our tests. Uncorrected, the mean electronic permittivity is 6.47."]}, "run_times": {"this_property": ["Our DFT code, HSE06 single point (24 atoms, 12 k-points): 1.9 min on 16 vCPUs (AMD EPYC).", "Our DFT code, HSE06 DFPT permittivity and Born charges with their ground state (24 atoms, 12 k-points): 12 min on 32 vCPUs (Intel Xeon).", "Our DFT code, r²SCAN DFPT permittivity and Born charges with their ground state, 2 runs (24 atoms): 75 s (12 k-points) and 4.5 min (45 k-points, 96-point k-mesh for the field's response in a reduced basis) on 16 vCPUs (AMD EPYC).", "Together these used 8.5 vCPU-hours."]}}